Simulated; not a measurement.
{"case": "S in place of Si at the interface of NiSi₂(001) on Si(001)", "method": "The results below are calculated by density functional theory, and not measured. Each follows the name of its functional. The learned potential PET-MAD relaxed 225 starting structures. From its lowest and displacements of the best, r²SCAN in our DFT code (PAW, 500 eV, Gaussian smearing of 0.1 eV) relaxed 25 to 0.02 eV/Å on a shifted 3×3 k-mesh, and gave the listed sites' values on 6×6. The slab has a dipole correction. Its two ends are held, at the distance that PET-MAD's relaxation or else the clean cell gave, unless r²SCAN's stress across it was over 0.3 GPa and so reset that. HSE06, also in our DFT code, ran on the whole cell at r²SCAN's structures. Its value is its difference from r²SCAN on 4×4, added to r²SCAN's. Taking that on 3×3 instead moves the energies and shifts that are given by up to 0.07 eV. For 5 of HSE06's sites our DFT code warned that a state with a gap or unpaired electrons might lie lower, which wasn't pursued. Band edges are the bulk crystal's in the same functional, placed in the cell by the potential at its atoms. For the lower density, only each region's lowest site, and any undistorted rival of a distorted one, were relaxed again by r²SCAN in a wider cell, with spin where they had it and values on 3×3. The meshes leave a change of under about 0.03 eV between the densities unresolved. A site has spin only where a moment is given. Nothing has spin–orbit coupling.", "check_against_measurements": "This method failed its check against measurements: r²SCAN missed 14 segregation and partition energies at silicides and germanides by 0.46 eV (root mean square), against 0.28 eV for guessing zero, though nearly all of those rest on one study each and about half weren't at equilibrium. Its shifts at the lowest site missed 22 measured changes in the effective barrier, mostly at unknown densities of dopant, by 0.26 eV, against 0.29 eV for guessing no change, and had the right sign for only 11 of the 15 that were 0.1 eV or more. No measurement tested the segregation energy from the semiconductor's interior, which site is lowest, the barriers themselves, or any value in HSE06 or at the lower density.", "numerical_checks": "In 24 cases at contacts, r²SCAN single points in VASP came within 0.08 eV of our DFT code's for one segregation energy each and any shift, and a finer k-mesh moved those by up to 0.04 eV. A longer search found no lower site for that energy but for a form of Se in Si that only a dense sheet can take. A slab thinner by a fifth moved four dopants' energies at one contact by up to 0.07 eV from the semiconductor's interior and 0.13 eV from the metal's.", "limits": "This is one ordered interface at 0 K, with one dopant atom in each cell. It has no steps, dislocations, vacancies, clusters or second phases, which can dominate a real sample, and nothing tests whether so much of the dopant would dissolve.", "interface": "Calculated figures here are r²SCAN's, unless another method is named. NiSi₂ (fluorite type, space group Fm-3m, with a = 5.39 Å before straining) is laid with its (001) face on Si(001), and its [1 0 0] direction along the semiconductor's [1 0 0]. The semiconductor has r²SCAN's own lattice, and the contact is strained to fit it, by +1.1% both along that direction and across it. The Si ends in a plane of 4 Si, with 2 bonds between those atoms. The next plane has 4 Ni, and the one over it 8 Si. The bonds from the semiconductor to the contact, up to 1.2 times the sum of the covalent radii, are 12 Si–Ni of 2.35 to 2.36 Å and 4 Si–Si of 2.52 Å. Each Ni atom at the interface has seven Si neighbours. The slab has 30 Å of the semiconductor under 16 Å of the contact. The contact's far face is held on the strained crystal's sites, and is bare. Hydrogen closes every bond of the semiconductor's far face. The learned potential PET-MAD searched over where each crystal ends and how the two lie, with single atoms of Ni and Si added or removed, and r²SCAN relaxed 7 of its lowest structures. The lowest of those was taken. Short anneals with that potential then found no lower arrangement of the same atoms. The search may have missed a lower structure, and kept only abrupt ones, so any mixing or further reaction of the two crystals is left out. The structure wasn't compared with a measured one.", "definitions": "The segregation energy is that of the cell with S on the lowest site found at the interface, less that with it on the lowest found in one side's interior, both in place of Si. It is negative where the dopant prefers the interface, which reaches from about 3.8 Å under the boundary to 3.8 Å over it. The boundary is the height at which Si, below, meets NiSi₂. The energies in sites count from that lowest site at the interface. Every cell is neutral and has one dopant, so in an interior too the dopants form a sheet. Its carriers can pass to the other side, 1 to 2 nm away, so that reference isn't a bulk crystal's at a set Fermi level. The shift is the doped cell's barrier for electrons less the clean cell's, from the electrostatic potential at the deep atoms of each side, so that it includes any band bending in the first 1 to 2 nm. The barrier for holes changes by as much the other way. A barrier lies between the Fermi level and a band edge of bulk Si, and is negative where the Fermi level is in that band. S was also tried in place of Ni or as an interstitial, with DFT only where the potential put that near the lowest. Sites that replace different atoms are compared at the chemical potentials that the crystals Si and NiSi₂ set.", "warnings": ["Some of these results are doubtful; see the notes after them."], "dopant_density_in_1e14_per_cm2": 1.69, "segregation_energy_eV": {"from the interior of Si": {"r2SCAN": -0.61, "HSE06": -0.83}, "from the interior of NiSi₂": {"r2SCAN": -0.64, "HSE06": -0.69}}, "electron_barrier_shift_eV": {"r2SCAN": -0.01, "HSE06": 0.0}, "lowest_site_at_the_interface": {"relaxed_in": "r2SCAN", "place": "the second atomic layer of NiSi₂", "sort": "in place of Si", "height_over_the_boundary_A": 1.6, "neighbours": "4 Ni at 2.23 to 2.50 Å", "replaces_atom": 110}, "partition_energy_eV": {"inside NiSi₂ less inside Si": {"r2SCAN": 0.03, "HSE06": -0.14}}, "barriers_eV": {"r2SCAN": {"clean": {"for electrons": 0.22, "for holes": 0.56}, "doped": {"for electrons": 0.21, "for holes": 0.57}}, "HSE06": {"clean": {"for electrons": 0.33, "for holes": 0.82}, "doped": {"for electrons": 0.33, "for holes": 0.82}}}, "at_a_lower_density_in_r2SCAN": {"dopant_density_in_1e14_per_cm2": 0.84, "segregation_energy_eV": {"from the interior of Si": -0.82, "from the interior of NiSi₂": -0.63}, "electron_barrier_shift_eV": 0.0, "neighbours_at_the_interface": "4 Ni at 2.23 to 2.51 Å"}, "over_all_sorts_of_site_in_r2SCAN": {"lowest_sort": {"at the interface": "as an interstitial", "inside Si": "in place of Si", "inside NiSi₂": "in place of Si"}, "segregation_energy_eV": {"from the interior of Si": -0.64, "from the interior of NiSi₂": -0.67}, "electron_barrier_shift_eV": -0.06}, "sites": [{"relaxed_in": "r2SCAN", "place": "the interior of Si", "sort": "in place of Si", "height_over_the_boundary_A": -16.7, "neighbours": "4 Si at 2.47 Å", "replaces_atom": 43, "counts_as_the_interface": false, "energy_eV": {"r2SCAN": 0.61, "HSE06": 0.83}, "raises_the_upper_ends_levels_against_the_lowers_by_eV": {"r2SCAN": 0.3}}, {"relaxed_in": "r2SCAN", "place": "the seventh atomic layer of Si", "sort": "in place of Si", "height_over_the_boundary_A": -8.6, "neighbours": "4 Si at 2.42 to 2.51 Å", "replaces_atom": 49, "counts_as_the_interface": false, "energy_eV": {"r2SCAN": 0.59}, "raises_the_upper_ends_levels_against_the_lowers_by_eV": {"r2SCAN": 0.23}}, {"relaxed_in": "r2SCAN", "place": "the third atomic layer of Si", "sort": "in place of Si", "height_over_the_boundary_A": -3.4, "neighbours": "3 Si at 2.29 to 2.44 Å", "replaces_atom": 86, "counts_as_the_interface": true, "energy_eV": {"r2SCAN": 0.19, "HSE06": 0.37}, "electron_barrier_shift_eV": {"r2SCAN": -0.26, "HSE06": -0.37}}, {"relaxed_in": "r2SCAN", "place": "the interface", "sort": "in place of Si", "height_over_the_boundary_A": -0.9, "neighbours": "3 Si at 2.32 to 2.41 Å and 1 Ni at 2.35 Å", "replaces_atom": 88, "moved_off_that_site_A": 1.8, "largest_move_of_another_atom_A": 1.2, "counts_as_the_interface": true, "energy_eV": {"r2SCAN": 0.17}, "electron_barrier_shift_eV": {"r2SCAN": -0.02}}, {"relaxed_in": "r2SCAN", "place": "the first atomic layer of Si", "sort": "in place of Si", "height_over_the_boundary_A": -0.8, "neighbours": "3 Si at 2.35 to 2.45 Å and 2 Ni at 2.48 Å", "replaces_atom": 88, "counts_as_the_interface": true, "energy_eV": {"r2SCAN": 0.26}, "electron_barrier_shift_eV": {"r2SCAN": -0.15}}, {"relaxed_in": "r2SCAN", "place": "the interface", "sort": "as an interstitial", "height_over_the_boundary_A": -0.2, "neighbours": "1 Si at 2.18 Å and 2 Ni at 2.25 Å", "counts_as_the_interface": true, "energy_eV": {"r2SCAN": -0.03, "HSE06": -0.06}, "electron_barrier_shift_eV": {"r2SCAN": -0.06, "HSE06": -0.04}}, {"relaxed_in": "r2SCAN", "place": "the second atomic layer of NiSi₂", "sort": "in place of Si", "height_over_the_boundary_A": 1.6, "neighbours": "4 Ni at 2.23 to 2.50 Å", "replaces_atom": 110, "counts_as_the_interface": true, "energy_eV": {"r2SCAN": 0.0, "HSE06": 0.0}, "electron_barrier_shift_eV": {"r2SCAN": -0.01, "HSE06": 0.0}}, {"relaxed_in": "r2SCAN", "place": "the second atomic layer of NiSi₂", "sort": "in place of Si", "height_over_the_boundary_A": 1.8, "neighbours": "4 Ni at 2.26 to 2.35 Å", "replaces_atom": 103, "counts_as_the_interface": true, "energy_eV": {"r2SCAN": 0.16}, "electron_barrier_shift_eV": {"r2SCAN": -0.04}}, {"relaxed_in": "r2SCAN", "place": "the interior of NiSi₂", "sort": "in place of Si", "height_over_the_boundary_A": 9.8, "neighbours": "4 Ni at 2.32 to 2.39 Å", "replaces_atom": 132, "counts_as_the_interface": false, "energy_eV": {"r2SCAN": 0.64, "HSE06": 0.69}}], "change_in_an_electrons_potential_energy": {"about": "In r²SCAN, with the dopant on that lowest site: the median over the other atoms in slices of 4 Å, against the deep atoms of Si.", "height_over_the_boundary_A": [-30, -26, -22, -18, -14, -10, -6, -2, 2, 6, 10, 14, 16], "eV": [0.0, 0.0, 0.0, 0.0, 0.0, 0.0, 0.0, 0.0, 0.03, 0.01, 0.02, 0.0, 0.0]}, "structures": {"about": "Cartesian positions in Å, both relaxed in r²SCAN. The doped one has the lowest site at the interface, and began from PET-MAD's relaxed structure. Atoms count from 1.", "cell": [[7.6993, 0.0, 0.0], [0.0, 7.6993, 0.0], [0.0, 0.0, 61.0305]], "boundary_z": 38.14, "held_atoms": [1, 2, 9, 10, 17, 18, 25, 26, 33, 34, 35, 36, 37, 38, 39, 40, 138, 139, 140, 150, 151, 152, 162, 163, 164, 174, 175, 176], "clean": ["Si 1.605 5.766 7.875", "Si 1.954 7.692 9.158", "Si 3.874 3.843 10.519", "Si 3.837 5.768 11.878", "Si 5.762 1.918 13.238", "Si 5.764 3.843 14.598", "Si 7.689 7.693 15.960", "Si 7.689 1.918 17.321", "Si 1.605 1.918 7.873", "Si 1.954 3.842 9.160", "Si 3.874 7.692 10.517", "Si 3.837 1.917 11.878", "Si 5.762 5.768 13.238", "Si 5.764 7.693 14.599", "Si 7.689 3.843 15.959", "Si 7.689 5.768 17.320", "Si 5.455 5.767 7.873", "Si 5.803 7.692 9.158", "Si 0.024 3.843 10.519", "Si 7.687 5.768 11.878", "Si 1.912 1.918 13.238", "Si 1.915 3.843 14.598", "Si 3.840 7.693 15.960", "Si 3.839 1.918 17.321", "Si 5.455 1.919 7.874", "Si 5.803 3.843 9.160", "Si 0.025 7.692 10.517", "Si 7.687 1.918 11.877", "Si 1.912 5.768 13.238", "Si 1.915 7.693 14.599", "Si 3.840 3.843 15.959", "Si 3.839 5.768 17.320", "H 0.132 5.765 7.675", "H 2.170 5.764 6.501", "H 2.172 1.920 6.500", "H 0.132 1.916 7.671", "H 3.982 5.768 7.669", "H 6.023 5.765 6.500", "H 3.982 1.919 7.673", "H 6.021 1.920 6.501", "Si 1.915 5.768 18.681", "Si 1.914 7.693 20.042", "Si 3.839 3.845 21.403", "Si 3.839 5.769 22.766", "Si 5.764 1.919 24.123", "Si 5.764 3.841 25.486", "Si 7.689 -0.001 26.847", "Si 7.689 1.920 28.216", "Si 1.914 5.770 29.558", "Si 1.915 7.683 30.930", "Si 3.839 3.857 32.290", "Si 1.915 1.919 18.682", "Si 1.914 3.844 20.042", "Si 3.839 7.692 21.403", "Si 3.839 1.919 22.762", "Si 5.764 5.769 24.128", "Si 5.764 7.696 25.486", "Si 7.689 3.841 26.847", "Si 7.689 5.769 28.200", "Si 1.914 1.920 29.580", "Si 1.915 3.857 30.930", "Si 3.839 7.684 32.290", "Si 5.764 5.768 18.681", "Si 5.764 7.692 20.042", "Si 7.689 3.845 21.403", "Si 7.689 5.769 22.766", "Si 1.914 1.919 24.123", "Si 1.914 3.841 25.486", "Si 3.839 -0.001 26.847", "Si 3.839 1.920 28.216", "Si 5.764 5.770 29.558", "Si 5.764 7.683 30.930", "Si 7.689 3.857 32.290", "Si 5.764 1.919 18.682", "Si 5.764 3.844 20.042", "Si 7.689 7.692 21.403", "Si 7.689 1.919 22.762", "Si 1.914 5.769 24.128", "Si 1.914 7.696 25.486", "Si 3.839 3.841 26.847", "Si 3.839 5.769 28.200", "Si 5.764 1.920 29.580", "Si 5.764 3.857 30.930", "Si 7.689 7.684 32.290", "Si 3.840 5.770 33.678", "Si 5.764 1.921 34.971", "Si 5.764 3.827 36.367", "Si 7.689 0.737 37.565", "Si 3.839 1.921 33.624", "Si 5.764 5.771 35.049", "Si 5.764 0.015 36.367", "Si 7.689 3.105 37.565", "Si 7.689 5.770 33.678", "Si 1.915 1.921 34.971", "Si 1.915 3.827 36.367", "Si 3.840 0.737 37.565", "Si 7.689 1.921 33.624", "Si 1.915 5.771 35.049", "Si 1.915 0.015 36.367", "Si 3.840 3.104 37.565", "Ni 1.915 0.035 38.733", "Si 3.840 7.684 39.985", "Si 1.915 1.921 40.026", "Ni 7.689 5.771 41.336", "Si 1.915 5.771 42.599", "Si 7.689 7.688 42.652", "Ni 5.764 3.857 43.964", "Ni 1.915 3.807 38.733", "Si 3.840 3.857 39.985", "Si 1.915 5.770 39.889", "Ni 7.689 1.921 41.373", "Si 1.915 1.921 42.646", "Si 7.689 3.854 42.652", "Ni 5.764 7.684 43.964", "Ni 5.764 0.035 38.733", "Si 7.689 7.684 39.985", "Si 5.764 1.921 40.026", "Ni 3.840 5.771 41.336", "Si 5.764 5.771 42.599", "Si 3.840 7.688 42.652", "Ni 1.915 3.857 43.964", "Ni 5.764 3.807 38.733", "Si 7.689 3.857 39.985", "Si 5.765 5.770 39.889", "Ni 3.840 1.921 41.373", "Si 5.764 1.921 42.646", "Si 3.840 3.854 42.652", "Ni 1.915 7.684 43.964", "Si 7.689 3.852 45.272", "Si 5.765 5.771 45.273", "Ni 3.840 1.921 46.573", "Si 5.765 1.921 47.893", "Si 3.840 3.845 47.899", "Ni 1.915 -0.001 49.179", "Si 3.840 7.697 50.515", "Si 1.915 1.921 50.517", "Ni 7.690 5.771 51.781", "Si 1.915 5.771 53.204", "Si 7.689 7.696 53.204", "Ni 5.765 3.846 54.531", "Si 7.689 7.689 45.272", "Si 5.764 1.921 45.265", "Ni 3.840 5.771 46.588", "Si 5.765 5.771 47.899", "Si 3.840 7.696 47.899", "Ni 1.915 3.843 49.179", "Si 3.840 3.844 50.515", "Si 1.915 5.771 50.514", "Ni 7.690 1.921 51.784", "Si 1.915 1.921 53.204", "Si 7.689 3.846 53.204", "Ni 5.765 7.695 54.531", "Si 3.840 3.852 45.272", "Si 1.915 5.771 45.273", "Ni 7.689 1.921 46.573", "Si 1.915 1.921 47.893", "Si 7.689 3.845 47.899", "Ni 5.765 -0.001 49.179", "Si 7.689 7.697 50.515", "Si 5.765 1.921 50.517", "Ni 3.840 5.771 51.781", "Si 5.765 5.771 53.204", "Si 3.840 7.696 53.204", "Ni 1.915 3.846 54.531", "Si 3.840 7.689 45.272", "Si 1.915 1.921 45.265", "Ni 7.689 5.771 46.588", "Si 1.915 5.771 47.899", "Si 7.689 7.696 47.899", "Ni 5.765 3.843 49.179", "Si 7.689 3.844 50.515", "Si 5.765 5.771 50.514", "Ni 3.840 1.921 51.784", "Si 5.765 1.921 53.204", "Si 3.840 3.846 53.204", "Ni 1.915 7.695 54.531"], "doped": ["Si 1.605 5.766 7.819", "Si 1.954 7.692 9.103", "Si 3.874 3.842 10.465", "Si 3.837 5.768 11.825", "Si 5.762 1.918 13.186", "Si 5.765 3.843 14.548", "Si 7.689 7.693 15.910", "Si 7.689 1.918 17.272", "Si 1.605 1.918 7.818", "Si 1.954 3.842 9.105", "Si 3.874 7.692 10.464", "Si 3.837 1.917 11.825", "Si 5.762 5.768 13.186", "Si 5.765 7.692 14.548", "Si 7.689 3.843 15.910", "Si 7.689 5.768 17.271", "Si 5.455 5.767 7.818", "Si 5.803 7.692 9.103", "Si 0.025 3.843 10.465", "Si 7.687 5.768 11.825", "Si 1.912 1.918 13.186", "Si 1.915 3.843 14.548", "Si 3.840 7.693 15.910", "Si 3.840 1.918 17.272", "Si 5.455 1.919 7.819", "Si 5.803 3.843 9.105", "Si 0.024 7.692 10.463", "Si 7.687 1.918 11.824", "Si 1.912 5.768 13.186", "Si 1.915 7.693 14.548", "Si 3.840 3.843 15.909", "Si 3.840 5.768 17.271", "H 0.132 5.765 7.619", "H 2.170 5.764 6.445", "H 2.172 1.920 6.445", "H 0.132 1.916 7.616", "H 3.982 5.768 7.613", "H 6.023 5.765 6.445", "H 3.982 1.919 7.617", "H 6.021 1.920 6.446", "Si 1.915 5.768 18.633", "Si 1.915 7.692 19.996", "Si 3.840 3.844 21.358", "Si 3.840 5.768 22.722", "Si 5.765 1.918 24.079", "Si 5.765 3.841 25.444", "Si 7.689 -0.002 26.806", "Si 7.689 1.919 28.176", "Si 1.915 5.769 29.519", "Si 1.915 7.682 30.891", "Si 3.839 3.855 32.254", "Si 1.915 1.918 18.634", "Si 1.915 3.843 19.996", "Si 3.840 7.692 21.358", "Si 3.840 1.918 22.718", "Si 5.765 5.768 24.084", "Si 5.765 7.696 25.444", "Si 7.689 3.840 26.806", "Si 7.689 5.769 28.160", "Si 1.915 1.919 29.540", "Si 1.915 3.855 30.891", "Si 3.839 7.683 32.254", "Si 5.764 5.768 18.633", "Si 5.764 7.692 19.996", "Si 7.689 3.844 21.358", "Si 7.689 5.768 22.721", "Si 1.915 1.918 24.079", "Si 1.915 3.841 25.444", "Si 3.840 -0.002 26.806", "Si 3.840 1.919 28.175", "Si 5.764 5.769 29.519", "Si 5.764 7.682 30.892", "Si 7.690 3.856 32.253", "Si 5.764 1.918 18.634", "Si 5.764 3.844 19.996", "Si 7.689 7.692 21.358", "Si 7.689 1.918 22.718", "Si 1.915 5.768 24.084", "Si 1.915 7.696 25.444", "Si 3.840 3.840 26.806", "Si 3.840 5.768 28.160", "Si 5.764 1.919 29.541", "Si 5.764 3.856 30.892", "Si 7.690 7.683 32.253", "Si 3.839 5.769 33.641", "Si 5.765 1.920 34.938", "Si 5.765 3.829 36.331", "Si 7.693 0.742 37.530", "Si 3.840 1.920 33.589", "Si 5.765 5.770 35.011", "Si 5.765 0.011 36.331", "Si 7.693 3.098 37.530", "Si 7.690 5.769 33.641", "Si 1.914 1.920 34.939", "Si 1.915 3.828 36.332", "Si 3.836 0.742 37.530", "Si 7.689 1.920 33.587", "Si 1.915 5.769 35.013", "Si 1.915 0.012 36.332", "Si 3.836 3.098 37.530", "Ni 1.915 0.052 38.693", "Si 3.881 7.745 39.958", "Si 1.916 1.920 39.985", "Ni 7.689 5.770 41.303", "Si 1.915 5.770 42.659", "Si 7.708 7.674 42.616", "Ni 5.765 3.873 43.924", "Ni 1.915 3.788 38.693", "Si 3.881 3.795 39.958", "S 1.914 5.770 39.706", "Ni 7.684 1.920 41.365", "Si 1.915 1.920 42.626", "Si 7.707 3.866 42.616", "Ni 5.765 7.667 43.924", "Ni 5.764 0.047 38.680", "Si 7.647 7.744 39.957", "Si 5.765 1.920 39.998", "Ni 3.841 5.770 41.304", "Si 5.765 5.770 42.540", "Si 3.822 7.674 42.616", "Ni 1.915 3.831 43.975", "Ni 5.764 3.793 38.680", "Si 7.647 3.795 39.957", "Si 5.764 5.770 39.844", "Ni 3.846 1.920 41.366", "Si 5.765 1.920 42.627", "Si 3.822 3.866 42.616", "Ni 1.915 7.709 43.975", "Si 7.683 3.849 45.262", "Si 5.765 5.770 45.254", "Ni 3.856 1.920 46.566", "Si 5.765 1.921 47.898", "Si 3.844 3.844 47.889", "Ni 1.915 0.002 49.171", "Si 3.838 7.696 50.512", "Si 1.915 1.921 50.515", "Ni 7.692 5.771 51.781", "Si 1.915 5.771 53.204", "Si 7.689 7.696 53.204", "Ni 5.765 3.846 54.531", "Si 7.683 7.691 45.262", "Si 5.765 1.920 45.233", "Ni 3.841 5.770 46.574", "Si 5.765 5.770 47.891", "Si 3.844 7.697 47.889", "Ni 1.915 3.840 49.171", "Si 3.838 3.845 50.512", "Si 1.915 5.770 50.511", "Ni 7.689 1.921 51.782", "Si 1.915 1.921 53.204", "Si 7.689 3.846 53.204", "Ni 5.765 7.695 54.531", "Si 3.847 3.849 45.262", "Si 1.915 5.770 45.264", "Ni 7.674 1.920 46.566", "Si 1.915 1.921 47.878", "Si 7.686 3.844 47.890", "Ni 5.765 -0.008 49.180", "Si 7.691 7.696 50.512", "Si 5.765 1.921 50.513", "Ni 3.838 5.771 51.781", "Si 5.765 5.771 53.204", "Si 3.840 7.696 53.204", "Ni 1.915 3.846 54.531", "Si 3.847 7.691 45.262", "Si 1.915 1.920 45.273", "Ni 7.689 5.770 46.574", "Si 1.915 5.770 47.892", "Si 7.686 7.697 47.889", "Ni 5.765 3.850 49.180", "Si 7.691 3.845 50.512", "Si 5.765 5.770 50.516", "Ni 3.841 1.921 51.782", "Si 5.765 1.921 53.204", "Si 3.840 3.846 53.204", "Ni 1.915 7.695 54.531"]}, "notes_on_the_results": {"warnings": ["On some of the other sites r²SCAN's Fermi level reaches a band edge, which limits their shifts.", "A form of the main sites' sort that r²SCAN puts up to 0.4 eV lower was set aside, in which an atom beside S bonds to one beside its copy in the next cell. Where such forms were tried in a wider cell of bulk-like Si, they didn't survive.", "In r²SCAN the segregation energy from Si changes by −0.21 eV at the lower density, so the main value isn't a lone dopant's."]}, "run_times": ["r²SCAN relaxation in our DFT code, 32 runs (176 to 352 atoms): 219 to 544 s each on 16 vCPUs (AMD EPYC).", "search of the dopant's sites with the learned potential PET-MAD (176 atoms): 561 s on 16 vCPUs (Intel Xeon).", "r²SCAN single point in our DFT code, 28 runs (2 to 352 atoms): 3 to 827 s each on 16 vCPUs (AMD EPYC).", "HSE06 single point in our DFT code, 6 runs (176 to 177 atoms): 323 to 759 s each on 60 vCPUs (AMD EPYC, Intel Xeon).", "HSE06 single point in our DFT code, 6 runs (176 to 177 atoms): 358 to 491 s each on 32 vCPUs (AMD EPYC).", "HSE06 single point in our DFT code (2 atoms): 7 s on 16 vCPUs (AMD EPYC).", "r²SCAN single point in our DFT code, 3 runs (352 atoms): 367 to 435 s each on 32 vCPUs (AMD EPYC).", "r²SCAN band edges of a bulk crystal in our DFT code, 2 runs (2 atoms): 5 s each on 16 vCPUs (AMD EPYC).", "HSE06 band edges of a bulk crystal in our DFT code (2 atoms): 7 s on 16 vCPUs (AMD EPYC)."]}